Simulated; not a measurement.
{"formula": "Rb3FeCl5", "space_group": "I422", "property": "electric field gradients and quadrupole couplings", "method": {"name": "r²SCAN+U+rVV10 (U = 2.5 eV on Fe)", "program": "dft", "known_error": "In our tests on 74 crystals, none a known magnet or with a U, 83 quadrupole couplings lay typically 10% from the measured ones, but small ones can be far off, and in four salts with nearly degenerate d orbitals Fe's Mössbauer splittings were mostly 1.6 to 3 times too large."}, "notes": ["The gradients are for atoms at rest. Vzz is the tensor's principal value of largest size. A coupling is the size of eQVzz/h, for the isotope's tabulated quadrupole moment Q (Stone, IAEA, INDC(NDS)-0833, 2021). A site's number counts its element's sites in the structure's order.", "The gradients are those of the magnetic state, whose order, uneven filling of the orbitals or slight distortion can give a site a gradient or an asymmetry that the structure's symmetry forbids. Where it makes a site's atoms differ, the largest is given. An NQR line leaves out the hyperfine field of that order, which would split it.", "The remaining notes are on the crystal's structure and ground state.", "In our tests on five chlorides and bromides, the gap in r²SCAN with a U was up to 1.5 eV too narrow.", "r²SCAN+U+rVV10 can choose the wrong magnetic order, or give one to a crystal that really has none.", "With a U, an order of the d orbitals can distort a crystal far more than it really does."], "caution": "The crystal's structure or ground state is in some doubt; see the notes after the results.", "values": {"sites": {"Rb1": {"Vzz_1e21_V_per_m2": -2.65, "asymmetry": 0.0, "isotope": "87Rb", "quadrupole_coupling_size_MHz": 8.57, "highest_NQR_line_MHz": 4.28}, "Rb2": {"Vzz_1e21_V_per_m2": -0.6, "asymmetry": 0.0, "isotope": "87Rb", "quadrupole_coupling_size_MHz": 1.95, "highest_NQR_line_MHz": 0.974}, "Rb3": {"Vzz_1e21_V_per_m2": -4.24, "asymmetry": 0.15, "isotope": "87Rb", "quadrupole_coupling_size_MHz": 13.7, "highest_NQR_line_MHz": 6.87}, "Fe": {"Vzz_1e21_V_per_m2": 19.9, "asymmetry": 0.14}, "Cl1": {"Vzz_1e21_V_per_m2": 0.69, "asymmetry": 0.0, "Vzz_axis": "along c (towards a neighbouring Rb)", "isotope": "35Cl", "quadrupole_coupling_size_MHz": 1.37, "highest_NQR_line_MHz": 0.684}, "Cl2": {"Vzz_1e21_V_per_m2": 7.05, "asymmetry": 0.2, "Vzz_axis": "towards a neighbouring Fe", "isotope": "35Cl", "quadrupole_coupling_size_MHz": 13.9, "highest_NQR_line_MHz": 7.01}}}, "structure": {"cell": {"a": 8.626, "c": 14.311}, "sites": [["Rb", "2a", 0, 0, 0], ["Rb", "2b", 0, 0, 0.5], ["Rb", "8j", 0.1579, 0.6579, 0.25], ["Fe", "4c", 0, 0.5, 0], ["Cl", "4e", 0, 0, 0.2437], ["Cl", "16k", 0.1448, 0.3452, 0.4021]], "relaxed_in": "r²SCAN+U+rVV10 (U = 2.5 eV on Fe)", "starting_structure": "a calculated one from the Materials Project"}, "ground_state": {"method": "r²SCAN+U+rVV10", "program": "dft", "energy_above_hull_meV_per_atom": 15, "magnetic_order": "antiferromagnetic", "kind_of_order_is_decided_in_this_method": false}, "notes_on_the_results": {"notes": ["By Löwdin's projections, Cl1's p orbital along the axis of Vzz holds 1.94 electrons, and the two across it 1.94 each on average; Cl2's p orbital along the axis of Vzz holds 1.82 electrons, and the two across it 1.94 each on average. These counts move charge from anions to cations, so they compare only between sites with like neighbours, and to about 0.03 electron. In our tests an imbalance of under 0.2 electron followed the gradient poorly.", "The remaining notes are on the crystal's structure and ground state.", "The crystal's relaxation began in space group I4/mcm with 18 atoms in the primitive cell, and didn't keep that symmetry.", "The magnetic order is undecided, since the lowest states are too close to rank with confidence.", "The gap depends on the order: in r²SCAN+U+rVV10 and on the same k-points, another state, with a net moment of 4.0 μB per formula unit, has a gap that is 0.05 eV narrower.", "The electrons with a U may settle in several states, and this is the lowest that a search found in this cell."]}, "run_times": {"this_property": ["r²SCAN+U+rVV10 single point with electric field gradients (18 atoms, 75 k-points, spin-polarised): 68 s on 16 vCPUs (Intel Xeon).", "r²SCAN+U+rVV10 single point (18 atoms, 75 k-points, spin-polarised): 62 s on 16 vCPUs (Intel Xeon).", "Together these used 35 vCPU-minutes."]}}